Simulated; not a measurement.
{"material": "P-6m2 WN(10-10) on I4/mmm TiH₂(101)", "family": "joints between two conductors", "design": {"substrate": "TiH2", "film": "WN", "fit": 1}, "method": "One abrupt interface between two stoichiometric slabs in vacuum, at 0 K, with the film strained to the substrate. Indices are on the axes of each space group's standard setting. Each crystal was relaxed beforehand in r²SCAN+rVV10 in VASP. The learned potential PET-MAD ranked its faces and endings, and with D3 chose the arrangement, and but for magnetic metals and some other magnets set the film's thinning and inner displacements and each slab's far face, which DFT holds as they are. r²SCAN+rVV10 in our DFT code (PAW, 480 eV, dipole correction) relaxed up to 6 Å on each side of the interface, and the same atoms of each slab alone, for up to three pairs of endings. The values are those of the pair with the highest work of separation less the cost of its two cuts, which is the potential's less what the bare slabs gain in DFT.", "check_against_measurements": {"summary": "The works were compared with published values for 30 pairs. The 6 pairs of solid elements, whose values rest on estimated surface energies, were 0.27 J/m² off (root mean square), but the 24 of a metal on a carbide, nitride or boride, mostly measured as liquid drops and then raised by 28% (the median by which the solid metals' calculated surface energies exceed their liquids' measured surface tensions), were 1.3 J/m² too high on average, and their differences hardly beat predicting none (1.15 against 1.26 J/m²). The work functions of 41 faces, nearly all of elements, were 0.31 eV off, and 0.11 eV too low on average. Works between other compounds, and the distance, are unchecked. About a fifth of the library was added after this comparison: most of its magnets, ordered alloys and semimetals, every crystal of over 24 atoms, and those with Pr, Nd or a noble gas.", "properties": {"work of separation": {"bar": "missed, with an error in a change of 1.18 J/m², against a bar of 0.45 and 1.44 for predicting no change", "least_change_taken_as_resolved": "1.45 J/m²"}, "contact potential": {"bar": "missed, with an error in a change of 0.41 eV, against a bar of 0.30 and 0.82 for predicting no change", "least_change_taken_as_resolved": "0.45 eV"}}}, "warnings": ["Nothing tests how far the two crystals would react in time, or whether this interface could be grown. Other faces, endings or oxygen contents can give very different values."], "caution": "Some of these results are doubtful; see the notes after them.", "substrate": {"formula": "TiH2", "space_group": "I4/mmm", "lattice_lengths_A": [3.194, 3.194, 4.168], "face": "(101)", "cells_in_the_ending": 1, "outer_planes_before_relaxing": "H, Ti at 0.6 Å, H at 1.3 Å, H at 2.5 Å", "on_the_relaxed_bare_face": "each element's outermost atom lies at a depth of 0.0 Å for H and 0.8 Å for Ti", "bare_work_function_eV": 4.14}, "film": {"formula": "WN", "space_group": "P-6m2", "lattice_lengths_A": [2.845, 2.845, 2.888], "face": "(10-10)", "cells_in_the_ending": 1, "outer_planes_before_relaxing": "N, W at 0.8 Å, N at 2.5 Å", "on_the_relaxed_bare_face": "each element's outermost atom lies at a depth of 0.0 Å for N and 0.7 Å for W", "note": "The lattice lengths are the unstrained crystal's, and the bare levels the strained film's.", "bare_work_function_eV": 5.12}, "fit": "12 cells of WN(10-10) on 12 of TiH₂(101), with [1-21-9] along [11-1], in 100.6 Å² and 264 atoms; the film is strained by +1.2% and +0.9% in the plane and −0.7% along its normal", "values": {"work_of_separation_J_per_m2": 2.13, "shortest_distance_across_A": 2.03, "contact_potential_eV": 0.98}, "standard_errors": {}, "definitions": {"work_of_separation_J_per_m2": "The energy to part the interface into two relaxed slabs, with the film still strained.", "shortest_distance_across_A": "The shortest distance between an atom of the substrate and one of the film.", "contact_potential_eV": "The film's work function less the substrate's, on the bare faces that join."}, "search": ["the learned potential PET-MAD, with D3's dispersion, relaxed 32 placings, and has a work of separation of 2.12 J/m² for this one", "TiH₂ ends, before relaxing and in one cell of its face, in H, Ti at 0.6 Å, H at 1.3 Å, H at 2.5 Å", "WN ends, before relaxing and in one cell of its face, in N, W at 0.8 Å, N at 2.5 Å"], "other_endings": [], "bonding": "shortest distance across 2.03 Å (W–H, the film's atom first); contacts within 1.17 times their covalent radii and 0.7 Å of both atoms' shortest: W–H 1.0 per nm² at 2.03 Å, N–Ti 17.9 per nm² at 2.04–2.38 Å, W–Ti 6.0 per nm² at 2.68–2.86 Å", "structure": {"cell_A": [[9.219, 0.0, 0.0], [3.566, 10.915, 0.0], [0.0, 0.0, 34.56]], "symbols": "H Ti H H Ti H H Ti H H Ti H H Ti H H Ti H H Ti H H Ti H H Ti H H Ti H H Ti H H Ti H H Ti H H Ti H H Ti H H Ti H H Ti H H Ti H H Ti H H Ti H H Ti H H Ti H H Ti H H Ti H H Ti H H Ti H H Ti H H Ti H H Ti H H Ti H H Ti H H Ti H H Ti H H Ti H H Ti H H Ti H H Ti H H Ti H H Ti H H Ti H H Ti H H Ti H H Ti H H Ti H H Ti H H Ti H H Ti H H Ti H W N W N W N W N W N W N W N W N W N W N W N W N W N W N W N W N W N W N W N W N W N W N W N W N W N W N W N W N W N W N W N W N W N W N W N W N W N W N W N W N W N W N W N W N W N W N W N W N W N W N W N W N W N W N W N W N W N W N W N W N", "substrate_atoms": 144, "positions_from_the_learned_potential_A": [[0.51, 1.54, 6.97], [8.22, 2.46, 7.75], [1.96, 0.66, 8.34], [8.16, 2.5, 9.6], [1.89, 0.71, 10.25], [9.58, 1.64, 10.87], [1.86, 0.73, 12.14], [9.53, 1.67, 12.72], [8.01, 2.62, 13.32], [9.51, 1.64, 14.58], [3.98, 10.71, 15.25], [1.94, 0.74, 15.51], [3.58, 1.54, 6.97], [2.08, 2.46, 7.75], [5.03, 0.66, 8.34], [2.01, 2.5, 9.6], [4.96, 0.71, 10.25], [3.43, 1.64, 10.87], [4.91, 0.78, 12.14], [3.38, 1.7, 12.75], [1.84, 2.59, 13.33], [3.38, 1.75, 14.65], [3.59, 0.01, 15.45], [5.07, 0.85, 14.86], [2.17, 4.27, 6.97], [9.88, 5.19, 7.75], [3.62, 3.39, 8.34], [9.82, 5.23, 9.6], [3.55, 3.44, 10.25], [2.02, 4.37, 10.87], [3.43, 3.48, 12.14], [1.86, 4.4, 12.73], [9.57, 5.37, 13.32], [1.59, 4.34, 14.58], [1.75, 2.54, 15.26], [3.32, 3.36, 15.82], [6.66, 1.54, 6.97], [5.15, 2.46, 7.75], [8.1, 0.66, 8.34], [5.09, 2.5, 9.6], [8.04, 0.71, 10.25], [6.51, 1.64, 10.87], [7.98, 0.75, 12.14], [6.46, 1.7, 12.74], [4.93, 2.61, 13.46], [6.62, 1.71, 14.61], [6.66, 0.01, 15.33], [8.25, 0.89, 15.74], [5.24, 4.27, 6.97], [3.74, 5.19, 7.75], [6.69, 3.39, 8.34], [3.67, 5.23, 9.6], [6.62, 3.44, 10.25], [5.09, 4.37, 10.87], [6.51, 3.49, 12.14], [4.96, 4.4, 12.75], [3.41, 5.3, 13.33], [4.75, 4.33, 14.65], [4.92, 2.57, 15.47], [6.47, 3.43, 15.18], [3.83, 7.0, 6.97], [11.54, 7.92, 7.75], [5.28, 6.12, 8.34], [11.48, 7.96, 9.6], [5.21, 6.17, 10.25], [3.68, 7.1, 10.87], [5.16, 6.22, 12.16], [3.57, 7.11, 12.74], [11.32, 8.08, 13.46], [3.41, 6.97, 14.64], [3.07, 5.15, 15.23], [4.54, 5.9, 15.98], [8.32, 4.27, 6.97], [6.81, 5.19, 7.75], [9.76, 3.39, 8.34], [6.74, 5.23, 9.6], [9.7, 3.44, 10.25], [8.16, 4.37, 10.87], [9.57, 3.47, 12.13], [8.04, 4.42, 12.74], [6.55, 5.24, 13.44], [7.92, 4.43, 14.64], [8.07, 2.65, 15.28], [9.6, 3.68, 15.9], [6.9, 7.0, 6.97], [5.4, 7.92, 7.75], [8.35, 6.12, 8.34], [5.33, 7.96, 9.6], [8.28, 6.17, 10.25], [6.75, 7.1, 10.87], [8.19, 6.24, 12.15], [6.71, 7.15, 12.91], [5.1, 8.07, 13.44], [5.64, 6.46, 14.29], [6.25, 5.18, 15.43], [7.79, 6.47, 15.2], [5.49, 9.73, 6.97], [3.98, 10.65, 7.75], [6.94, 8.85, 8.34], [3.92, 10.69, 9.6], [6.87, 8.9, 10.25], [5.34, 9.83, 10.87], [6.86, 8.9, 12.17], [5.35, 9.84, 12.79], [3.84, 10.78, 13.33], [5.51, 9.74, 14.77], [4.98, 7.71, 15.39], [6.7, 8.05, 14.66], [9.98, 7.0, 6.97], [8.47, 7.92, 7.75], [2.2, 6.12, 8.34], [8.4, 7.96, 9.6], [2.14, 6.17, 10.25], [9.82, 7.1, 10.87], [2.03, 6.2, 12.13], [9.75, 7.16, 12.75], [8.31, 8.12, 13.47], [9.71, 7.22, 14.66], [9.32, 5.45, 15.24], [10.92, 6.33, 15.83], [8.56, 9.73, 6.97], [7.06, 10.65, 7.75], [10.01, 8.85, 8.34], [6.99, 10.69, 9.6], [9.94, 8.9, 10.25], [8.41, 9.83, 10.87], [9.91, 8.95, 12.15], [8.38, 9.9, 12.73], [6.89, 10.83, 13.48], [8.43, 9.98, 14.62], [8.4, 8.38, 15.42], [9.94, 9.15, 14.78], [11.64, 9.73, 6.97], [10.13, 10.65, 7.75], [3.86, 8.85, 8.34], [10.06, 10.69, 9.6], [3.8, 8.9, 10.25], [11.48, 9.83, 10.87], [3.78, 8.92, 12.14], [11.48, 9.87, 12.73], [9.97, 10.82, 13.35], [11.59, 9.96, 14.6], [11.29, 8.09, 15.45], [3.69, 8.92, 15.16], [9.9, 3.94, 27.59], [2.52, 4.85, 26.9], [10.35, 5.31, 25.25], [2.96, 6.22, 24.42], [9.9, 3.94, 22.79], [2.51, 4.85, 21.98], [10.35, 5.3, 20.37], [2.99, 6.22, 19.57], [9.92, 3.93, 17.95], [2.61, 4.88, 17.26], [10.79, 6.67, 27.59], [3.41, 7.58, 26.9], [11.24, 8.03, 25.25], [3.85, 8.95, 24.42], [10.79, 6.67, 22.79], [3.4, 7.58, 21.98], [11.23, 8.03, 20.34], [3.84, 8.96, 19.56], [10.83, 6.64, 17.93], [3.42, 7.67, 17.13], [4.35, 5.76, 27.59], [6.18, 6.67, 26.9], [4.8, 7.12, 25.25], [6.63, 8.04, 24.42], [4.34, 5.76, 22.79], [6.18, 6.67, 21.98], [4.8, 7.14, 20.34], [6.63, 8.03, 19.56], [4.38, 5.75, 17.91], [6.2, 6.69, 17.11], [7.12, 4.85, 27.59], [8.96, 5.76, 26.9], [7.57, 6.22, 25.25], [9.4, 7.13, 24.42], [7.12, 4.85, 22.79], [8.95, 5.76, 21.98], [7.57, 6.19, 20.36], [9.43, 7.1, 19.57], [7.15, 4.84, 17.94], [9.01, 5.72, 17.26], [11.68, 9.4, 27.59], [4.3, 10.31, 26.9], [12.13, 10.76, 25.25], [1.17, 0.76, 24.42], [11.68, 9.4, 22.79], [4.29, 10.31, 21.98], [12.12, 10.77, 20.37], [1.13, 0.77, 19.6], [11.65, 9.43, 17.88], [4.27, 10.34, 17.24], [5.24, 8.49, 27.59], [7.07, 9.4, 26.9], [5.69, 9.85, 25.25], [7.52, 10.76, 24.42], [5.24, 8.49, 22.79], [7.07, 9.4, 21.98], [5.68, 9.87, 20.36], [7.48, 10.76, 19.55], [5.24, 8.5, 17.93], [7.1, 9.38, 17.05], [8.01, 7.58, 27.59], [9.85, 8.49, 26.9], [8.46, 8.94, 25.25], [10.29, 9.86, 24.42], [8.01, 7.58, 22.79], [9.84, 8.49, 21.98], [8.45, 8.92, 20.34], [10.28, 9.83, 19.57], [8.03, 7.56, 17.95], [9.84, 8.38, 17.11], [9.01, 1.21, 27.59], [1.62, 2.12, 26.9], [9.46, 2.58, 25.25], [2.07, 3.49, 24.42], [9.0, 1.21, 22.79], [1.62, 2.12, 21.98], [9.45, 2.57, 20.37], [2.06, 3.5, 19.6], [9.0, 1.21, 17.95], [1.65, 2.16, 17.29], [2.56, 0.3, 27.59], [4.4, 1.21, 26.9], [3.01, 1.67, 25.25], [4.84, 2.58, 24.42], [2.56, 0.3, 22.79], [4.39, 1.21, 21.98], [3.0, 1.68, 20.34], [4.86, 2.56, 19.56], [2.54, 0.29, 17.95], [4.31, 1.24, 17.13], [8.9, 10.31, 27.59], [7.18, 0.3, 26.9], [5.79, 0.76, 25.25], [7.62, 1.67, 24.42], [8.9, 10.31, 22.79], [7.17, 0.3, 21.98], [5.78, 0.74, 20.35], [7.63, 1.64, 19.6], [8.84, 10.27, 17.89], [7.02, 0.24, 17.29], [3.45, 3.03, 27.59], [5.29, 3.94, 26.9], [3.91, 4.4, 25.25], [5.73, 5.31, 24.42], [3.45, 3.03, 22.79], [5.28, 3.94, 21.98], [3.91, 4.4, 20.34], [5.77, 5.29, 19.55], [3.46, 3.05, 17.95], [5.36, 3.92, 17.15], [6.23, 2.12, 27.59], [8.07, 3.03, 26.9], [6.68, 3.49, 25.25], [8.51, 4.4, 24.42], [6.23, 2.12, 22.79], [8.06, 3.03, 21.98], [6.68, 3.47, 20.35], [8.55, 4.38, 19.6], [6.2, 2.08, 17.91], [8.02, 2.96, 17.29]], "relaxed_positions_A": [[0.51, 1.54, 6.97], [8.22, 2.46, 7.75], [1.96, 0.66, 8.34], [8.16, 2.5, 9.6], [1.89, 0.71, 10.25], [9.58, 1.64, 10.87], [1.86, 0.72, 12.16], [9.53, 1.66, 12.76], [8.0, 2.61, 13.39], [9.52, 1.63, 14.64], [3.95, 10.69, 15.38], [1.93, 0.73, 15.63], [3.58, 1.54, 6.97], [2.08, 2.46, 7.75], [5.03, 0.66, 8.34], [2.01, 2.5, 9.6], [4.96, 0.71, 10.25], [3.43, 1.64, 10.87], [4.91, 0.76, 12.16], [3.38, 1.67, 12.8], [1.84, 2.57, 13.41], [3.39, 1.72, 14.75], [3.61, 0.0, 15.6], [5.07, 0.83, 15.07], [2.17, 4.27, 6.97], [9.88, 5.19, 7.75], [3.62, 3.39, 8.34], [9.82, 5.23, 9.6], [3.55, 3.44, 10.25], [2.02, 4.37, 10.87], [3.44, 3.46, 12.15], [1.87, 4.4, 12.78], [9.57, 5.36, 13.4], [1.67, 4.33, 14.65], [1.74, 2.52, 15.39], [3.3, 3.4, 15.79], [6.66, 1.54, 6.97], [5.15, 2.46, 7.75], [8.1, 0.66, 8.34], [5.09, 2.5, 9.6], [8.04, 0.71, 10.25], [6.51, 1.64, 10.87], [7.99, 0.74, 12.15], [6.45, 1.69, 12.76], [4.94, 2.58, 13.49], [6.57, 1.68, 14.67], [6.64, -0.03, 15.41], [8.15, 0.83, 15.64], [5.24, 4.27, 6.97], [3.74, 5.19, 7.75], [6.69, 3.39, 8.34], [3.67, 5.23, 9.6], [6.62, 3.44, 10.25], [5.09, 4.37, 10.87], [6.52, 3.48, 12.16], [4.97, 4.38, 12.78], [3.43, 5.3, 13.4], [4.82, 4.34, 14.71], [4.93, 2.58, 15.6], [6.47, 3.42, 15.29], [3.83, 7.0, 6.97], [11.54, 7.92, 7.75], [5.28, 6.12, 8.34], [11.48, 7.96, 9.6], [5.21, 6.17, 10.25], [3.68, 7.1, 10.87], [5.14, 6.21, 12.19], [3.56, 7.13, 12.78], [11.32, 8.08, 13.5], [3.49, 6.99, 14.71], [3.15, 5.15, 15.33], [4.61, 5.93, 16.05], [8.32, 4.27, 6.97], [6.81, 5.19, 7.75], [9.76, 3.39, 8.34], [6.74, 5.23, 9.6], [9.7, 3.44, 10.25], [8.16, 4.37, 10.87], [9.59, 3.47, 12.15], [8.03, 4.43, 12.77], [6.54, 5.25, 13.47], [7.93, 4.41, 14.7], [8.04, 2.6, 15.37], [9.53, 3.59, 15.78], [6.9, 7.0, 6.97], [5.4, 7.92, 7.75], [8.35, 6.12, 8.34], [5.33, 7.96, 9.6], [8.28, 6.17, 10.25], [6.75, 7.1, 10.87], [8.18, 6.24, 12.18], [6.69, 7.15, 12.95], [5.11, 8.06, 13.5], [5.7, 6.49, 14.4], [6.29, 5.19, 15.54], [7.86, 6.42, 15.37], [5.49, 9.73, 6.97], [3.98, 10.65, 7.75], [6.94, 8.85, 8.34], [3.92, 10.69, 9.6], [6.87, 8.9, 10.25], [5.34, 9.83, 10.87], [6.84, 8.91, 12.2], [5.35, 9.84, 12.85], [3.83, 10.76, 13.42], [5.49, 9.75, 14.84], [5.06, 7.72, 15.52], [6.74, 8.06, 14.73], [9.98, 7.0, 6.97], [8.47, 7.92, 7.75], [2.2, 6.12, 8.34], [8.4, 7.96, 9.6], [2.14, 6.17, 10.25], [9.82, 7.1, 10.87], [2.04, 6.2, 12.15], [9.74, 7.16, 12.81], [8.3, 8.11, 13.53], [9.72, 7.19, 14.77], [9.35, 5.4, 15.36], [10.99, 6.25, 15.71], [8.56, 9.73, 6.97], [7.06, 10.65, 7.75], [10.01, 8.85, 8.34], [6.99, 10.69, 9.6], [9.94, 8.9, 10.25], [8.41, 9.83, 10.87], [9.9, 8.95, 12.17], [8.37, 9.89, 12.78], [6.89, 10.81, 13.54], [8.34, 9.91, 14.68], [8.42, 8.36, 15.56], [9.95, 9.12, 15.03], [11.64, 9.73, 6.97], [10.13, 10.65, 7.75], [3.86, 8.85, 8.34], [10.06, 10.69, 9.6], [3.8, 8.9, 10.25], [11.48, 9.83, 10.87], [3.78, 8.92, 12.17], [11.48, 9.86, 12.76], [9.95, 10.79, 13.42], [11.58, 9.93, 14.66], [11.33, 8.05, 15.57], [3.71, 8.91, 15.34], [9.98, 3.94, 27.75], [2.6, 4.85, 27.06], [10.43, 5.31, 25.41], [3.04, 6.22, 24.58], [9.98, 3.94, 22.95], [2.59, 4.85, 22.14], [10.41, 5.38, 20.53], [3.16, 6.2, 19.74], [10.01, 3.99, 18.09], [2.64, 4.9, 17.4], [10.87, 6.67, 27.75], [3.49, 7.58, 27.06], [11.32, 8.04, 25.41], [3.93, 8.95, 24.58], [10.87, 6.67, 22.95], [3.48, 7.58, 22.14], [11.27, 7.97, 20.48], [3.85, 8.97, 19.7], [10.9, 6.71, 18.16], [3.43, 7.65, 17.26], [4.43, 5.76, 27.75], [6.27, 6.67, 27.06], [4.88, 7.13, 25.41], [6.71, 8.04, 24.58], [4.43, 5.76, 22.95], [6.26, 6.67, 22.14], [4.87, 7.21, 20.49], [6.72, 8.05, 19.73], [4.44, 5.76, 18.07], [6.25, 6.72, 17.22], [7.21, 4.85, 27.75], [9.04, 5.76, 27.06], [7.66, 6.22, 25.41], [9.48, 7.13, 24.58], [7.2, 4.85, 22.95], [9.04, 5.76, 22.14], [7.58, 6.18, 20.51], [9.39, 7.14, 19.75], [7.21, 4.85, 18.06], [9.08, 5.75, 17.36], [11.76, 9.4, 27.75], [4.38, 10.31, 27.06], [12.22, 10.77, 25.41], [1.26, 0.76, 24.58], [11.76, 9.4, 22.95], [4.38, 10.31, 22.14], [12.22, 10.8, 20.52], [1.22, 0.78, 19.74], [11.71, 9.44, 18.03], [4.34, 10.34, 17.35], [5.32, 8.49, 27.75], [7.16, 9.4, 27.06], [5.77, 9.86, 25.41], [7.6, 10.77, 24.58], [5.32, 8.49, 22.95], [7.15, 9.4, 22.14], [5.74, 9.82, 20.51], [7.54, 10.78, 19.72], [5.29, 8.49, 18.1], [7.17, 9.38, 17.18], [8.1, 7.58, 27.75], [9.93, 8.49, 27.06], [8.55, 8.95, 25.41], [10.38, 9.86, 24.58], [8.1, 7.58, 22.95], [9.93, 8.49, 22.14], [8.53, 8.97, 20.51], [10.35, 9.82, 19.71], [8.08, 7.58, 18.1], [9.9, 8.37, 17.25], [9.09, 1.21, 27.75], [1.71, 2.12, 27.06], [9.54, 2.58, 25.41], [2.15, 3.49, 24.58], [9.09, 1.22, 22.95], [1.7, 2.12, 22.14], [9.52, 2.55, 20.52], [2.06, 3.55, 19.76], [9.11, 1.25, 18.07], [1.7, 2.2, 17.42], [2.65, 0.3, 27.75], [4.48, 1.21, 27.06], [3.1, 1.67, 25.41], [4.93, 2.58, 24.58], [2.64, 0.31, 22.95], [4.48, 1.21, 22.14], [3.14, 1.74, 20.48], [5.03, 2.53, 19.72], [2.63, 0.28, 18.12], [4.38, 1.24, 17.27], [8.99, 10.31, 27.75], [7.26, 0.31, 27.06], [5.87, 0.76, 25.41], [7.7, 1.67, 24.58], [8.99, 10.31, 22.95], [7.25, 0.3, 22.14], [5.87, 0.68, 20.52], [7.72, 1.65, 19.73], [8.92, 10.3, 18.08], [7.08, 0.24, 17.38], [3.54, 3.03, 27.75], [5.38, 3.94, 27.06], [3.99, 4.4, 25.41], [5.82, 5.31, 24.58], [3.54, 3.04, 22.95], [5.37, 3.94, 22.14], [3.96, 4.34, 20.48], [5.84, 5.29, 19.68], [3.54, 3.03, 18.14], [5.4, 3.9, 17.27], [6.31, 2.12, 27.75], [8.15, 3.03, 27.06], [6.77, 3.49, 25.41], [8.59, 4.4, 24.58], [6.31, 2.13, 22.95], [8.14, 3.03, 22.14], [6.79, 3.53, 20.49], [8.66, 4.39, 19.74], [6.3, 2.09, 18.06], [8.1, 2.98, 17.39]], "largest_force_eV_per_A": 0.076}, "notes_on_the_results": {"warnings": ["The joined cell has rearranged, moving an atom of H in TiH₂ by 1.6 Å, and another search could end elsewhere."]}, "run_times": ["structure search with the learned potential PET-MAD and D3 (264 atoms): 957 s on 16 vCPUs (AMD EPYC).", "r²SCAN+rVV10 relaxation of a slab in our DFT code, 4 runs (120 to 264 atoms): 124 to 2,565 s each on 16 vCPUs (Intel Xeon).", "r²SCAN+rVV10 single point of a slab in our DFT code (264 atoms): 195 s on 60 vCPUs (AMD EPYC).", "r²SCAN+rVV10 single point of a slab in our DFT code, 2 runs (120 to 144 atoms): 83 to 268 s each on 16 vCPUs (Intel Xeon)."]}